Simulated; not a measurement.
{"formula": "KNa3Cl4", "space_group": "Cmmm", "property": "effective masses", "method": {"name": "r²SCAN+rVV10 without spin–orbit coupling or phonons, as the bare bands' conductivity masses, averaged over each edge's carriers at 300 K", "program": "The DFT code and BoltzTraP2 26.3.1", "known_error": "We have no test on bands as narrow as its holes', whose masses depend strongly on the functional, and whose real carriers often hop as small polarons, while in our tests the electrons' masses of 12 semiconductors were 8% off HSE06's."}, "notes": ["A carrier's mass is the harmonic mean over directions.", "The distance to the next band is the least at one k-point, among the states within 0.1 eV of the edge.", "The remaining notes are on the crystal's structure and ground state.", "The gap of a halide in r²SCAN+rVV10 is typically 25 to 35% too narrow, by our tests."], "values": {"electron_mass_mₑ": 0.43, "electron_masses_by_direction_mₑ": {"along a": 0.42, "along c": 0.43, "along b": 0.43}, "electron_density_of_states_mass_mₑ": 0.42, "effective_density_of_conduction_states_at_300_K_per_cm3": 6.8e+18, "conduction_bottom_at": "Γ", "distance_to_the_next_conduction_band_eV": 1.82, "hole_mass_mₑ": 3.6, "hole_masses_by_direction_mₑ": {"along a": 3.1, "along c": 3.9, "along b": 4.0}, "hole_density_of_states_mass_mₑ": 4.9, "effective_density_of_valence_states_at_300_K_per_cm3": 2.7e+20, "valence_top_at": "Γ", "distance_to_the_next_valence_band_eV": 0.0}, "structure": {"cell": {"a": 8.171, "b": 11.512, "c": 4.052}, "sites": [["K", "2a", 0, 0, 0], ["Na", "2b", 0.5, 0, 0], ["Na", "4f", 0.25, 0.25, 0.5], ["Cl", "4h", 0.2697, 0, 0.5], ["Cl", "4i", 0, 0.2593, 0]], "relaxed_in": "r²SCAN+rVV10", "starting_structure": "a calculated one from the Alexandria database"}, "ground_state": {"method": "r²SCAN+rVV10", "program": "dft", "energy_above_hull_meV_per_atom": 25, "magnetic_order": "none"}, "run_times": {"this_property": ["r²SCAN+rVV10 single point with band energies, 2 runs (8 atoms, 54 k-points): 10 s (bands at 54 k-points) and 10 s (bands at 35 k-points) on 4 vCPUs (Intel Xeon).", "r²SCAN+rVV10 single point with band energies, 4 runs (8 atoms, 54 k-points): from 4 s (bands at 156 k-points) to 7 s (bands at 220 k-points) on 16 vCPUs, summing to 22 s.", "BoltzTraP2, band interpolation and Boltzmann transport (8 atoms, 8 bands, 445 irreducible k-points): 19 s on 4 vCPUs (AMD EPYC).", "Together these used 8.5 vCPU-minutes."]}}